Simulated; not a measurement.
{"formula": "C17H18O", "space_group": "P-1", "property": "band gap", "method": {"name": "HSE06, without phonons or spin–orbit coupling, but for the values that name the coupling", "program": "dft", "known_error": "In our tests on crystals of molecules or rare-gas atoms, HSE06's gap was 2 to 4.6 eV narrower than our G₀W₀'s and 3.8 narrower than one measured band gap, though 0.3 above one edge of absorption."}, "notes": ["Coordinates of k are in the reciprocal axes of the conventional cell."], "values": {"band_gap_eV": 4.56, "gap_type": "indirect", "valence_top_at": "zone-boundary point k = (0, 0.5, −0.5)", "conduction_bottom_at": "zone-boundary point k = (0.5, 0, 0)", "least_direct_gap_eV": 4.61, "least_direct_gap_at": "zone-boundary point k = (0.5, 0, −0.5)", "band_gap_with_spin_orbit_eV": 4.56}, "structure": {"cell": {"a": 5.71, "b": 9.796, "c": 11.127, "alpha": 92.94, "beta": 92.05, "gamma": 90.86}, "sites": [["C", "2i", 0.0093, 0.1813, 0.4933], ["C", "2i", 0.0251, 0.2797, 0.4085], ["C", "2i", 0.0549, 0.7359, 0.943], ["C", "2i", 0.0591, 0.55, 0.2917], ["C", "2i", 0.0651, 0.6466, 0.205], ["C", "2i", 0.1989, 0.159, 0.5715], ["C", "2i", 0.2321, 0.3559, 0.3981], ["C", "2i", 0.2442, 0.4599, 0.3072], ["C", "2i", 0.247, 0.9065, 0.0926], ["C", "2i", 0.2562, 0.6566, 0.1307], ["C", "2i", 0.2579, 0.7614, 0.0354], ["C", "2i", 0.405, 0.2347, 0.5629], ["C", "2i", 0.4227, 0.3308, 0.4758], ["C", "2i", 0.4365, 0.471, 0.2339], ["C", "2i", 0.442, 0.5679, 0.147], ["C", "2i", 0.4451, 0.0788, 0.2451], ["C", "2i", 0.4669, 0.9551, 0.1614], ["H", "2i", 0.0808, 0.2845, 0.8043], ["H", "2i", 0.0893, 0.4537, 0.6502], ["H", "2i", 0.0563, 0.6317, 0.9031], ["H", "2i", 0.0665, 0.8073, 0.8708], ["H", "2i", 0.1136, 0.2491, 0.0149], ["H", "2i", 0.1227, 0.7029, 0.6524], ["H", "2i", 0.0958, 0.9181, 0.1499], ["H", "2i", 0.152, 0.8773, 0.5009], ["H", "2i", 0.1845, 0.0858, 0.6407], ["H", "2i", 0.2188, 0.9802, 0.0225], ["H", "2i", 0.3457, 0.0518, 0.3232], ["H", "2i", 0.3451, 0.158, 0.2017], ["H", "2i", 0.4238, 0.752, -0.0106], ["H", "2i", 0.3828, 0.8816, 0.7238], ["H", "2i", 0.4072, 0.4255, 0.9092], ["H", "2i", 0.4165, 0.6099, 0.5293], ["H", "2i", 0.418, 0.598, 0.7563], ["H", "2i", 0.4483, 0.7782, 0.3742], ["O", "2i", 0.3457, 0.1008, 0.8521]], "relaxed_in": "r²SCAN+rVV10", "starting_structure": "a measured one from the Crystallography Open Database"}, "ground_state": {"method": "r²SCAN+rVV10", "program": "dft", "energy_above_hull_meV_per_atom": 127, "band_gap_eV": 3.79, "magnetic_order": "none"}, "notes_on_the_results": {"notes": ["Spin–orbit coupling doesn't change the gap in r²SCAN on this structure, and so is taken not to change HSE06's.", "The remaining notes are on the crystal's structure and ground state.", "Its volume ends 6% smaller than in the measured structure from which it began. The calculation leaves out thermal and zero-point expansion."]}, "run_times": {"this_property": ["HSE06 single point with band energies (72 atoms, 8 k-points, bands at 6 k-points): 44 s on 16 vCPUs (Intel Xeon).", "r²SCAN single point, 2 runs (72 atoms): 4 s (16 k-points) and 11 s (64 k-points) on 16 vCPUs (AMD EPYC).", "r²SCAN single point with band energies, 2 runs (72 atoms, 16 k-points): 23 s (bands at 51 k-points) and 39 s (bands at 94 k-points) on 16 vCPUs (Intel Xeon).", "r²SCAN+SOC single point with band energies (72 atoms, 16 k-points, with a search for the band edges over many further k-points): 15 s on 16 vCPUs (AMD EPYC).", "Together these used 36 vCPU-minutes.", "Of these, the runs added for a study of the band edges with spin–orbit coupling (methods run: r²SCAN, r²SCAN+SOC) used 25 vCPU-minutes.", "A calculation may also rest on runs that weren't added for it."]}}